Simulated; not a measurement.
{"formula": "Ba2SrTeO6", "space_group": "R-3", "property": "point defect", "of": {"defect": "F on O's site"}, "method": {"name": "HSE06 supercell at one k-point, with the atoms held where r²SCAN left them after a search in PBEsol, and corrected for its size", "program": "VASP 6.6.1, with our DFT code for the band gap and the permittivities, and pydefect 0.10.1 for the correction", "known_error": "Twenty donors' levels were 0.13 eV from measured ones on average, but the eight deeper than 0.1 eV were 0.3 off and the worst 1.2."}, "notes": ["Charges from +1 to −1 were calculated, in a supercell of 60 atoms whose images lie 10.4 Å apart. There, at one mean-value k-point, away from Γ, VASP relaxed eleven defect structures with PBEsol, and then, with r²SCAN, the best at each charge that the defect held. A relaxation stops, often at its first step in the second functional, once it is predicted to gain under 4 meV more in the first or 8 meV in the second, and that gain is counted. One that runs out of steps may have up to 50 meV left. The size correction (after Kumagai and Oba) uses a static permittivity of 15.0 to 19.5 by axis.", "VASP then ran HSE06 on three of the defect's structures and on the perfect cell, with the atoms held. Those are the states that were stable in r²SCAN or might become so, and the hybrid hasn't tested any other charge. The valence-band top is the perfect cell's highest level, moved by r²SCAN's step from its k-point to the true top, and the gap of 5.3 eV is HSE06's by our DFT code. These values leave out spin–orbit coupling, which hardly changes the ground state's gap.", "Only the nearest neighbours are listed, so longer bonds may be left out.", "The remaining notes are on the crystal's structure and ground state.", "The gap in r²SCAN is typically 20 to 30% too narrow, by our tests."], "caution": "Some of these results are doubtful; see the notes after them.", "structure": {"cell": {"a": 6.113, "c": 14.745}, "sites": [["Ba", "6c", 0, 0, 0.2516], ["Sr", "3a", 0, 0, 0], ["Te", "3b", 0, 0, 0.5], ["O", "18f", 0.0399, 0.4721, 0.2422]], "relaxed_in": "r²SCAN", "starting_structure": "a calculated one from the Materials Project"}, "values": {"host_band_gap_eV": 5.28, "stable_charges": [1, -1], "transition_levels": [{"charges": "+1/-1", "above_valence_band_eV": 3.64, "below_conduction_band_eV": 1.64}]}, "ground_state": {"method": "r²SCAN", "program": "our DFT code", "energy_above_hull_meV_per_atom": 0, "magnetic_order": "none"}, "notes_on_the_results": {"notes": ["As the Fermi level rises through the gap, the defect's charge goes from +1 to −1. (+1/−1) lies 3.64 eV above the valence-band top and 1.64 eV below the conduction-band bottom. It takes more than one electron at once (negative U), and there the charge 0 lies 0.20 eV higher.", "Counting from the valence-band top, the study from r²SCAN's energies, in the same gap, has (+1/−1) at 3.71 eV.", "At a charge of +1, it has 1 Te at 2.14 Å, 1 Sr at 2.42 Å and 2 Ba at 2.78 to 3.10 Å, where O had 1 Te at 1.93 Å, 1 Sr at 2.41 Å and 2 Ba at 2.78 to 3.10 Å. At a charge of −1, it has 1 Sr at 2.27 Å, 2 Ba at 2.54 Å, 1 Te at 2.69 Å and 1 O at 2.75 Å, where O had 1 Te at 1.93 Å, 1 Sr at 2.41 Å and 1 Ba at 2.78 Å, and lies 1.1 Å off the site.", "At a charge of −1, HSE06 leaves a force of 0.9 eV/Å, net of any in the perfect cell, on an atom, so that state might gain up to some tenths of an eV by relaxing.", "HSE06 often makes so wide a gap too narrow, by a few tenths of an eV or, in the widest, by over 2 eV, so levels may lie further from one edge or both than is given, and one just inside the true gap may be missed."]}, "run_times": {"this_property": ["Our DFT code, r²SCAN single point (10 atoms, 4×4×4 k-mesh): 6 s on 4 vCPUs (AMD EPYC).", "Our DFT code, HSE06 single point with band energies (10 atoms, 3×3×3 k-mesh, bands at 4 k-points): 30 s on 16 vCPUs (AMD EPYC).", "Our DFT code, r²SCAN single point with band energies (10 atoms, 5×5×5 k-mesh, bands at 4 k-points): 7 s on 4 vCPUs (AMD EPYC).", "Our DFT code, r²SCAN DFPT Γ-point phonons, permittivity and Born charges with their ground state (10 atoms, 4×4×4 k-mesh, further k-points of its own for the field's response): 24 s on 16 vCPUs (AMD EPYC).", "pydefect, finite-size charge corrections, 12 runs: 2 to 3 s each on 4 vCPUs, summing to 26 s.", "Its runs, timed or not, include those on the perfect crystal, and the semilocal search for the defect's structures."]}}